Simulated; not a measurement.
{"formula": "Mg6SeS5", "space_group": "C2/m", "property": "Seebeck coefficient against doping and temperature", "of": {"carriers": "holes"}, "method": {"name": "Boltzmann equation at a constant relaxation time, on HSE06's bands with spin–orbit coupling, as our own script fitted them to its levels and r²SCAN's", "program": "The DFT code and BoltzTraP2 26.3.1"}, "notes": ["BoltzTraP2 interpolated the bands from 544 k-points that symmetry leaves distinct, and misses further points near the edges by about 1 meV.", "Each mass is that of one parabolic band with as many holes and the same conductivity or Seebeck coefficient.", "The values without an axis are for grains of all orientations side by side. In so low a symmetry the axes are the conductivity's principal ones, which are found anew at each doping and temperature.", "While one sign of carrier conducts, the coefficient depends on how the relaxation time changes with energy, and not on its length. The second set of values has scattering in proportion to the density of states, which in doped crystals missed measurements by more, nearly always falling short, and sometimes had the wrong sign.", "Doping only moves the Fermi level in the static crystal's bands, which is crude at 10²¹ per cm³. Phonon drag and polarons are left out, and whether the crystal can be so doped or so heated isn't calculated.", "The remaining notes are on the crystal's structure and ground state.", "The gap in r²SCAN is typically 20 to 30% too narrow, by our tests."], "caution": "Some of these results are doubtful; see the notes after them.", "values": {"net_doping_per_cm3": [1e+18, 1e+19, 1e+20, 1e+21], "seebeck_coefficient_microvolt_per_K": {"300 K": [593, 398, 217, 87], "600 K": [711, 513, 319, 145], "900 K": [766, 568, 371, 183]}, "seebeck_coefficient_with_scattering_by_density_of_states_microvolt_per_K": {"300 K": [482, 290, 132, 49], "600 K": [619, 422, 235, 95], "900 K": [692, 494, 300, 133]}, "seebeck_coefficient_by_axis_microvolt_per_K": {"best conducting": {"300 K": [580, 385, 210, 85], "600 K": [705, 507, 314, 140], "900 K": [759, 561, 364, 176]}, "second": {"300 K": [607, 410, 225, 88], "600 K": [717, 519, 324, 150], "900 K": [771, 573, 376, 187]}, "third": {"300 K": [601, 405, 221, 87], "600 K": [715, 517, 322, 148], "900 K": [770, 571, 374, 186]}}, "conductivity_over_relaxation_time_1e18_per_ohm_m_s": {"300 K": [0.025, 0.25, 2.4, 23], "600 K": [0.023, 0.23, 2.3, 22], "900 K": [0.022, 0.22, 2.2, 21]}, "conductivity_over_relaxation_time_by_axis_1e18_per_ohm_m_s": {"best conducting": {"300 K": [0.034, 0.33, 3.2, 29], "600 K": [0.029, 0.29, 2.9, 27], "900 K": [0.027, 0.27, 2.6, 25]}, "second": {"300 K": [0.021, 0.21, 2.1, 21], "600 K": [0.021, 0.21, 2.1, 20], "900 K": [0.02, 0.2, 2.0, 20]}, "third": {"300 K": [0.02, 0.2, 2.0, 19], "600 K": [0.019, 0.19, 1.9, 19], "900 K": [0.018, 0.18, 1.8, 18]}}, "fermi_level_below_the_valence_band_top_eV": {"300 K": [-0.1, -0.04, 0.03, 0.15], "600 K": [-0.27, -0.15, -0.03, 0.13], "900 K": [-0.48, -0.3, -0.11, 0.1]}, "conductivity_mass_in_electron_masses": {"300 K": [1.1, 1.1, 1.2, 1.2], "600 K": [1.2, 1.2, 1.2, 1.3], "900 K": [1.3, 1.3, 1.3, 1.4]}, "seebeck_mass_in_electron_masses": {"300 K": [2.2, 2.2, 2.4, 3.0], "600 K": [2.7, 2.7, 2.8, 2.9], "900 K": [2.7, 2.8, 2.8, 2.7]}, "highest_power_factor_over_relaxation_time_1e10_W_per_m_K2_s": {"300 K": 17, "600 K": 47, "900 K": 69}, "doping_at_that_power_factor_per_cm3": {"300 K": 8e+20, "600 K": 1e+21, "900 K": 1e+21}, "seebeck_coefficient_at_that_power_factor_microvolt_per_K": {"300 K": 97, "600 K": 145, "900 K": 183}, "with_a_coefficient_of_at_least_100_microvolt_per_K": {"highest_power_factor_over_relaxation_time_1e10_W_per_m_K2_s": {"300 K": 17}, "doping_at_that_power_factor_per_cm3": {"300 K": 7e+20}, "seebeck_coefficient_at_that_power_factor_microvolt_per_K": {"300 K": 101}}, "gap_of_these_bands_eV": 3.47}, "structure": {"cell": {"a": 6.43, "b": 11.138, "c": 6.428, "beta": 109.47}, "sites": [["Mg", "4i", 0.2568, 0, 0.7463], ["Mg", "8j", 0.245, 0.3293, 0.7475], ["Se", "2a", 0, 0, 0], ["S", "2d", 0, 0.5, 0.5], ["S", "4g", 0, 0.3336, 0], ["S", "4h", 0, 0.1667, 0.5]], "relaxed_in": "r²SCAN", "starting_structure": "a calculated one from the Alexandria database"}, "ground_state": {"method": "r²SCAN", "program": "dft", "energy_above_hull_meV_per_atom": 9, "magnetic_order": "none"}, "notes_on_the_results": {"notes": ["The bands are r²SCAN's, corrected by a fit to HSE06's own levels at 40 k-points. Near the edges the fit misses a point that is left out of it by about 2 meV, on average.", "The bands have a gap of 3.47 eV, against a gap of 3.17 eV in r²SCAN with spin–orbit coupling.", "Within 0.3 eV of their top, the valence bands have maxima at Γ (one valley), at Γ (one valley, 0.02 eV lower) and at Γ (one valley, 0.20 eV lower).", "The highest power factor is sought among the dopings of 10¹⁷ to 10²¹ per cm³ that give the coefficient the carriers' own sign, and leave the Fermi level within 0.5 eV of the gap. At 600 and 900 K it is still rising at one of those limits. At 300 K its coefficient is under 100 μV/K in size, so the carriers' own conduction of heat would leave a poor thermoelectric."], "on_the_method": {"known_error": "In our only tests with gaps over 1 eV in r²SCAN, on three oxides and TiCoSb, whose gaps reach 2.2 eV, it fell short of all 14 measured coefficients, typically by a third."}}, "run_times": {"this_property": ["r²SCAN+SOC single point with band energies, 7 runs (12 atoms, 36 k-points): from 11 s (bands at 10 k-points) to 63 s (bands at 131 k-points) on 16 vCPUs, summing to 3.5 min.", "Gaussian-process model of a hybrid's correction to the bands, 3 runs: 3 s each on 4 vCPUs (AMD EPYC), summing to 9 s.", "HSE06+SOC single point with band energies, 2 runs (12 atoms, 3×3×3 k-mesh, light settings): 2.0 min (bands at 12 k-points) and 2.0 min (bands at 18 k-points) on 16 vCPUs (AMD EPYC).", "BoltzTraP2, band interpolation and Boltzmann transport (12 atoms, 8 bands, 544 irreducible k-points): 9 s on 4 vCPUs (AMD EPYC).", "BoltzTraP2, band interpolation and search for valleys (12 atoms, 8 bands, 544 irreducible k-points): 6 s on 4 vCPUs (AMD EPYC).", "Together these used 2.0 vCPU-hours."]}}